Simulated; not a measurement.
{"film": "amorphous In–Ga–Zn oxide (In:Ga:Zn = 3:1:1)", "defect": "one H in an oxygen vacancy", "series": "Single H atoms in oxygen vacancies in amorphous In–Ga–Zn oxide (In:Ga:Zn = 3:1:1), from site to site", "method": "Plane-wave PAW DFT in our DFT code, at the one k-point (¼, ¼, ¼) and at the film's own fixed lattice. r²SCAN found the structures, with the middle of a smooth cutoff at 330 eV in the searches and then at 540 eV. HSE06, DD-PBE0 and HISS are single points at those structures, at 510 eV. DD-PBE0 has 1/ε∞ = 0.26 of exact exchange, by the film's calculated ε∞, and HISS is a double range-separated hybrid. An even number of electrons was relaxed without spin, and then tested for a lower magnetic state in r²SCAN, but in the hybrids only at saddles with a narrow gap. \"HSE06, relaxed\" is no single point, but has each structure converged again in HSE06. At each charge DFT relaxed starting structures about the site, and for a full shell that stayed there a learned potential proposed more. The lowest form at the site was taken, which needn't be the lowest in the cell. Where hops were searched, it then settled, step by step, into any lower minimum that it reaches with its electrons kept, either over less than 0.2 eV or, if that minimum is no hop away, by a way no higher than its lowest hop. Values are for the settled form unless they say otherwise. Only forms with the H on metal were searched, and a hydroxyl beside trapped electrons may lie lower. Further electrons count as the defect's if a metal within 4.2 Å of the H has a good share of them, so their trap may be a new bond beside it. Some starts at −1 moved metals or an O by 1 to 3 Å to make room for one, and how fast such a form arises is unknown. The learned potential followed up only the first round of those starts, and only where that gave a new or lower form. A formation energy has the Fermi level at the conduction edge, counts O from ½O₂ and H from ½H₂ at rest, and has Kumagai and Oba's correction for a charge's images. A level (q/q′) is the Fermi level at which those charges tie. Levels are counted from the same method's conduction edge in the perfect cell, with its atoms at rest, so a negative one is in the gap and a positive one in the band. That edge is at Γ, from a 2×2×2 mesh. Electrons that spread over more than a quarter of the atoms are the band's, and give no value. Atoms' shares and charges, lengths and harmonic wavenumbers are r²SCAN's. A free energy adds the ideal gas and three modes for each atom that comes or goes, and no other change in the film's vibrations or edges. To see whether the glass itself had relaxed, each full shell's form was undone, with any missing O put back in the best of up to 25 holes. A form one hop away wasn't, and may include such a gain. It's the end of one of the lowest few hops, and others may end lower. In, Ga and Zn count as bonded to O within 2.65, 2.35 and 2.5 Å, and to H within 2.45, 2.2 and 2.25. A bond to O is broken or made if it passes that by 0.15 Å on both sides. Coordinates are in Å from the O, the vacant site, the H or the middle of two H.", "film's_making": "The film is modelled by 8 cubic, periodic and stoichiometric cells of 168 atoms, with no surface and no hydrogen of their own. A learned potential cooled each from a melt, at 10 K/ps from 1,900 to 700 K, at no pressure. r²SCAN relaxed the cells to zero pressure, though a cube keeps a shear stress of about 1 GPa, and aged them: it put a vacancy (neutral, and +2) or a proton at each O, or a hydride beside each metal atom, relaxed, undid that and relaxed again, and kept any form that was over 0.04 eV lower with no O–O or metal–metal bond. A wider search can still find lower ones. A sputtered or ALD film isn't made so, and its structure may differ.", "known_errors": "At 34 sites r²SCAN's search was repeated with twice the effort and another seed. Of their 60 forms, 49 kept their energy within 0.05 eV. Seven came out lower, by up to 0.4 eV (about 30% of r²SCAN's gap), and four higher, by up to 0.75. Forms in five compositions were relaxed again in cells eight times as large, in r²SCAN at the lower cutoff and with no new search. Some bare vacancies then gave their electrons to the band, and fell by 0.4 to 1.5 eV (30% of r²SCAN's gap or more), so the small cell can hold forms that a film wouldn't. They were all three neutral ones whose filled level lay within 0.3 eV of the conduction edge, three of 13 from there to 0.7, and seven of nine at +1 within 0.6, but none of 13 deeper forms. With electrons kept at the defect, 39 levels moved by 0.05 eV (root mean square; 4% of that gap), and 81 formation energies by 0.06, but 20 others, in which more than five atoms move over 0.5 Å, by 0.18 (15%). At the same structures, 16 r²SCAN levels differed in VASP by 0.04 eV, and 40 formation energies by 0.07 (root mean squares; 3 and 5% of the gap). From each method's conduction edge, 29 levels lay on average 0.57 eV higher in r²SCAN than in the RPA with G₀W₀'s edge, and 0.40 higher in HSE06 (19 and 14% of G₀W₀'s gap). DD-PBE0's and HISS's differed from the RPA's by 2 and 5% of it (root mean squares), though their gaps are 17% wider. Those tests were made before starts that rearrange the film were added at −1. With about twice the starts, that form's energy then stayed within 0.05 eV at 11 of 16 sites, fell at two, by up to 0.7 eV (about half of r²SCAN's gap), and rose at three, by up to 0.5. In cells eight times as large, 20 forms with two electrons trapped beside one H were relaxed again too. Five of the nine whose filled level lay over r²SCAN's conduction edge or within 0.3 eV of it gave them to the band, but none of 11 deeper ones. With their electrons kept, their levels moved by 0.05 eV (root mean square; 3% of r²SCAN's gap). ", "lab_check": "We found no measured thermodynamic level or formation energy of this defect in an amorphous film, so those and their trends with composition are unchecked. In crystalline ZnO, r²SCAN makes H on an O site a shallow donor, as is observed. Five of hydrogen's harmonic wavenumbers in crystalline ZnO and In₂O₃ were 5.3% from measured ones in r²SCAN (root mean square, with the stretches' anharmonicity taken out), which just misses our bar of 5%. This defect's two were 8% low and 5% high. HSE06's gap of amorphous InGaZnO₄ is 21% under measured ones, and DD-PBE0's and HISS's are 8 to 9% over.", "cell": {"atoms": "In42 Ga14 Zn14 O98", "side_Å": 12.91, "film's_density_g/cm³": 6.27}, "site": "cell 7, site 151 (In4), an O that was chosen at random, apart from its cell's others", "that_O_in_the_perfect_film": {"its_metals_(and_how_many_O_each_has)": "In at 2.12 Å (5 O), In at 2.24 Å (5 O), In at 2.34 Å (6 O), In at 2.37 Å (6 O)", "Bader_charge_e": -1.31, "electron's_potential_energy_over_the_mean_at_O_eV": 0.04, "atoms_within_3.5_Å_xyz": "O 0.00 0.00 0.00; In 1.17 0.10 -1.76; In -0.09 -2.09 0.78; In -0.81 1.87 1.15; In -2.16 -0.16 -0.95; In 2.37 0.11 1.36; O -1.94 -1.96 -0.05; O -0.84 0.76 -2.55; O 1.13 1.73 2.00; O -2.62 1.09 0.61; O 1.51 -1.60 1.93; O 2.90 -0.76 -0.63; O 0.32 3.06 -0.29"}, "cell's_gap_eV": {"r²SCAN": 1.14, "HSE06": 2.19, "DD-PBE0": 2.97, "HISS": 3.07, "HSE06, relaxed": 2.24}, "calculated_static_permittivity_in_the_correction": 13.9, "charges": [{"charge": "+1", "starting_structures": "28", "hydrogen_is": "H on metal", "hydrogen": [{"nearest_O_Å": 2.53, "its_metals": "In at 2.02 Å (4 O), In at 2.04 Å (4 O), In at 2.33 Å (5 O)", "Bader_charge_e": -0.49}], "from_the_chosen_site_Å": 0.5, "film's_change": {"furthest_move": "O by 0.98 Å", "move_over_0.5_Å": "6 O and 1 In", "bonds_broken": "3 In–O, 2 Ga–O and 1 Zn–O", "bonds_made": "4 In–O and 1 Zn–O"}, "atoms_within_3.5_Å_xyz": "H 0.00 0.00 0.00; In 1.24 -0.31 -1.56; In -1.84 -0.45 -0.75; In -0.74 1.54 1.59; O -0.69 0.39 -2.40; O -1.30 -2.23 0.10; O 2.18 -1.45 -0.10; O 0.36 2.63 -0.02; O -2.44 0.52 0.97; In 0.47 -2.49 1.07; O 1.27 1.17 2.16; Zn -0.21 2.47 -1.89; O 2.15 1.41 -2.21; In 2.88 -0.42 1.77", "H's_wavenumbers_cm⁻¹": [1088, 991, 774], "formation_energy_eV": {"r²SCAN": 2.75, "HSE06": 2.6, "DD-PBE0": 2.95, "HISS": 3.11, "HSE06, relaxed": 2.64}, "of_which_the_images'_correction_in_r²SCAN_eV": 0.06, "a_lower_form_one_hop_away": {"hop": "H moves among the metals", "barrier_in_r²SCAN_eV": 0.94, "formation_energy_eV": {"r²SCAN": 2.58, "HSE06": 2.59, "DD-PBE0": 2.94, "HISS": 3.27, "HSE06, relaxed": 2.63}}, "to_add_for_a_free_energy_eV": {"note": "Those two gases can't be in equilibrium together. In H₂, water sets a far lower potential for O, which wasn't calculated."}}, {"charge": "0", "starting_structures": "12, of which 4 gave electrons to the conduction band", "hydrogen_is": "H on metal", "hydrogen": [{"nearest_O_Å": 2.555, "its_metals": "In at 1.99 Å (4 O), In at 2.23 Å (5 O), In at 2.34 Å (4 O)", "Bader_charge_e": -0.5}], "trapped_electrons": {"of_the_highest_filled_level": "In with 4 O has 34% (and gains 0.52 e)"}, "from_the_chosen_site_Å": 0.44, "film's_change": {"furthest_move": "O by 3.09 Å", "move_over_0.5_Å": "9 O, 1 Zn, 6 In and 2 Ga", "bonds_broken": "6 In–O, 2 Ga–O and 4 Zn–O", "bonds_made": "8 In–O, 2 Ga–O and 3 Zn–O"}, "trapped_electrons'_Kohn–Sham_level_eV": {"r²SCAN": -0.2, "HSE06": -0.69, "DD-PBE0": -1.41, "HISS": -1.23, "HSE06, relaxed": -0.76}, "formation_energy_eV": {"r²SCAN": 4.69, "HSE06": 4.57, "DD-PBE0": 4.59, "HISS": 4.9, "HSE06, relaxed": 4.57}}, {"charge": "−1", "starting_structures": "118, of which 79 gave electrons to the conduction band, 4 trapped their charge elsewhere in the film and 1 went to another place or bonding", "hydrogen_is": "H on metal", "hydrogen": [{"nearest_O_Å": 2.564, "its_metals": "In at 1.95 Å (4 O), In at 2.21 Å (5 O), In at 2.44 Å (4 O)", "Bader_charge_e": -0.49}], "trapped_electrons": {"of_the_highest_filled_level": "In with 3 O has 32% (and gains 0.94 e)"}, "from_the_chosen_site_Å": 0.49, "film's_change": {"furthest_move": "O by 3.12 Å", "move_over_0.5_Å": "9 O, 1 Zn, 7 In and 2 Ga", "bonds_broken": "7 In–O, 2 Ga–O and 4 Zn–O", "bonds_made": "8 In–O, 2 Ga–O and 3 Zn–O"}, "atoms_within_3.5_Å_xyz": "H 0.00 0.00 0.00; In 0.20 -1.88 0.44; In -0.60 1.97 0.80; In -2.00 -0.25 -1.39; O -1.70 -1.90 -0.30; O 1.46 1.73 1.30; O -2.41 1.12 0.13; O 1.73 -1.42 1.71; O -0.61 0.62 -2.68; In 2.95 0.07 1.15; O 0.48 3.13 -0.92; O 3.08 -0.54 -1.06; In 2.07 0.62 -2.55", "H's_wavenumbers_cm⁻¹": [1146, 868, 558], "trapped_electrons'_Kohn–Sham_level_eV": {"r²SCAN": -0.01, "HSE06": -0.47, "DD-PBE0": -1.17, "HISS": -0.9, "HSE06, relaxed": -0.61}, "formation_energy_eV": {"r²SCAN": 4.96, "HSE06": 4.59, "DD-PBE0": 4.28, "HISS": 4.58, "HSE06, relaxed": 4.54}, "of_which_the_images'_correction_in_r²SCAN_eV": 0.06, "to_add_for_a_free_energy_eV": {"note": "Those two gases can't be in equilibrium together. In H₂, water sets a far lower potential for O, which wasn't calculated."}}], "level_(+1/−1)_from_the_conduction_edge_eV": {"r²SCAN": 1.1, "HSE06": 0.99, "DD-PBE0": 0.67, "HISS": 0.74, "HSE06, relaxed": 0.95}, "that_level_with_the_lower_forms_one_hop_away_eV": {"r²SCAN": 1.19, "HSE06": 1.0, "DD-PBE0": 0.67, "HISS": 0.66, "HSE06, relaxed": 0.96}, "stable_charge_at_the_conduction_edge,_before_any_hop": {"r²SCAN": "+1", "HSE06": "+1", "DD-PBE0": "+1", "HISS": "+1", "HSE06, relaxed": "+1"}, "those_methods_agree_on_it": true, "formation_energy_of_this_site's_vacancy_with_no_H,_before_any_settling_elsewhere,_by_charge_eV": {"+2": {"r²SCAN": 2.28, "HSE06": 2.27, "DD-PBE0": 2.96, "HISS": 3.17}, "0": {"r²SCAN": 3.51, "HSE06": 3.22, "DD-PBE0": 3.27, "HISS": 3.69, "HSE06, relaxed": 3.2}}, "energy_of_filling_it_from_H₂,_for_each_H,_with_electrons_at_the_conduction_edge_eV": {"from charge 0 to +1": {"r²SCAN": -0.76, "HSE06": -0.62, "DD-PBE0": -0.33, "HISS": -0.58, "HSE06, relaxed": -0.56}, "from charge +2 to +1": {"r²SCAN": 0.47, "HSE06": 0.34, "DD-PBE0": -0.01, "HISS": -0.07}}, "notes": ["At charge 0, in r²SCAN, the highest filled level lies over the conduction edge or within 0.6 eV of it, so in a larger cell the band may take its electrons.", "At charge −1, in r²SCAN, the highest filled level lies over the conduction edge or within 0.3 eV of it, so in a larger cell the band may take its electrons.", "At charge −1, a start in which the vacancy or its H went to another place or bonding lay 0.2 eV lower in the search.", "At charge −1, the film doesn't go back once the defect is undone, but in r²SCAN stays 0.77 eV over where it began."], "note_on_the_runs": "A run of rough relaxations has up to four, with the time of all and the steps of the longest.", "run_times": ["rough r²SCAN relaxations of a search, in our DFT code, 22 runs (168 atoms): 50 to 723 s each on 8 vCPUs (AMD EPYC, Intel Xeon).", "relaxations with a learned potential, and not DFT, 2 runs (168 atoms): 7 s each on one shared H100.", "rough r²SCAN relaxations of a search, in our DFT code, 55 runs (168 atoms): 111 to 2,376 s each on 4 vCPUs (AMD EPYC, AMD EPYC 9755, Intel Xeon).", "r²SCAN relaxation and single point, in our DFT code, 5 runs (168 atoms): 203 to 998 s each on 8 vCPUs (AMD EPYC, AMD EPYC 9755, Intel Xeon).", "single points in HSE06, DD-PBE0, HISS, with the search for lower states, in our DFT code, 3 runs (168 atoms): 40 to 155 s each on one H100.", "HSE06 relaxation and single point, in our DFT code, 3 runs (168 atoms): 24 to 62 s each on one H100.", "single points in HSE06, DD-PBE0, HISS, with the search for lower states, in our DFT code, 2 runs (168 atoms): 40 to 47 s each on one H200.", "HSE06 relaxation and single point, in our DFT code, 2 runs (168 atoms): 28 to 31 s each on one H200.", "r²SCAN force constants by finite differences, in our DFT code, 3 runs (168 atoms): 270 to 412 s each on 8 vCPUs (AMD EPYC, AMD EPYC 9755).", "the molecule O₂ in each method, in our DFT code (2 atoms): 46 s on one H200.", "the molecule H₂ in each method, in our DFT code (2 atoms): 46 s on one H200.", "r²SCAN relaxation and single point, in our DFT code (168 atoms): 13 s on one H200.", "single points in r²SCAN, HSE06, DD-PBE0, HISS, with the search for lower states, in our DFT code (168 atoms): 127 s on one H200.", "single points in HSE06, with the search for lower states, in our DFT code (168 atoms): 43 s on one H200."]}